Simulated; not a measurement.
{"formula": "K4H3Br", "space_group": "P-3m1", "property": "refractive index and optical absorption", "method": {"name": "r²SCAN+rVV10 by independent particles, moved to HSE06's gap, without excitons, local fields, phonons or spin–orbit coupling", "program": "dft", "known_error": "In our tests on 54 crystals with direct gaps over 1.2 eV, it missed the refractive index measured below the gap by 3% on average, while Abbe numbers were about a quarter too high, and absorption near the edge was often only half the measured."}, "notes": ["The onsets rest on HSE06's gap, which is too narrow in such halides, and leave out excitons, which lower a real edge and so take back part of that error. In our tests on five, that gap lay from 1.5 eV under the measured edge of absorption to 0.3 above it.", "The remaining notes are on the crystal's structure and ground state.", "The gap in r²SCAN+rVV10 is typically 20 to 30% too narrow, by our tests."], "values": {"refractive_index_at_long_wavelengths": 1.61, "electronic_permittivity": 2.59, "refractive_index_at_589_nm": 1.65, "refractive_index_at_589_nm_by_polarisation": {"across c": 1.65, "along c": 1.64}, "birefringence_at_long_wavelengths": 0.005, "birefringence_at_589_nm": 0.008, "abbe_number": 22, "onset_of_direct_absorption_at_1_per_μm_eV": 4.6, "onset_above_band_gap_eV": 0.34, "onset_of_direct_absorption_at_10_per_μm_eV": 4.89, "direct_absorption_at_589_nm_per_μm": 0, "efficiency_of_an_ideal_solar_cell_0.5_μm_thick_by_direct_absorption_percent": 0.0}, "structure": {"cell": {"a": 4.047, "c": 14.397}, "sites": [["K", "2d", "1/3", "2/3", 0.1173], ["K", "2d", "1/3", "2/3", 0.6504], ["H", "1a", 0, 0, 0], ["H", "2c", 0, 0, 0.2344], ["Br", "1b", 0, 0, 0.5]], "relaxed_in": "r²SCAN+rVV10", "starting_structure": "a calculated one from the Alexandria database"}, "ground_state": {"method": "r²SCAN+rVV10", "program": "dft", "energy_above_hull_meV_per_atom": 54, "magnetic_order": "none"}, "notes_on_the_results": {"notes": ["Every transition is moved up by 0.67 eV, which makes the least direct gap 4.44 eV, as in HSE06. The band gap in HSE06 is 4.27 eV, and without phonons nothing is absorbed between the two.", "The transition across r²SCAN+rVV10's least direct gap, at L, is weak: its Kane energy 2|p|²/m is 0.14 eV, as a mean over polarisations (0.02 across c and 0.38 along c). The first transition at that point whose mean Kane energy is 1 eV or more lies 0.44 eV higher.", "Some polarisation reaches 1 per μm at 4.46 eV, and at 4.85 eV all of them do, a spread of 0.39 eV. By axis, it is first reached at 4.85 eV across c and 4.46 eV along c.", "Up to 11 eV, the mean ε₂, smoothed by 0.1 eV, has peaks of 3.2 at 5.4 eV, 2.6 at 7.6 eV and 2.0 at 10.3 eV."]}, "run_times": {"this_property": ["HSE06 single point with band energies (8 atoms, 36 k-points, bands at 3 k-points): 12 s on 16 vCPUs (Intel Xeon).", "r²SCAN+rVV10 single point with independent-particle optics (8 atoms, 98 k-points, 61 bands, k·p interpolation between the k-points): 27 s on 4 vCPUs (Intel Xeon).", "r²SCAN+rVV10 single point with independent-particle optics (8 atoms, 98 k-points, 1 k-point for the optics, 20 empty bands): 18 s on 4 vCPUs (Intel Xeon).", "Together these used 6.2 vCPU-minutes."]}}